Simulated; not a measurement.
{"formula": "Ag3F5", "space_group": "C2/m", "property": "plasma frequency and Fermi velocity", "method": {"name": "r²SCAN", "program": "The DFT code and BoltzTraP2 26.3.1", "known_error": "In our tests on 28 metals, its plasma frequencies missed the measured ones by 13% in the median and were mostly too high, most of all in the magnets Fe and FeSn, at 1.7 and 2.6 times the measured."}, "notes": ["BoltzTraP2 interpolated the bands from 632 irreducible k-points. The sums over the Fermi surface are at 300 K, without spin–orbit coupling. The plasma frequency is Drude's, unscreened. All electrons are taken to have one mean free path λ, which isn't calculated. Correlations that make electrons heavier are left out.", "These are the figures of the magnetic order that is given, and can change much with that order.", "The remaining notes are on the crystal's structure and ground state.", "Without a U, r²SCAN can turn an insulating oxide or halide with moments into a metal.", "r²SCAN can give a metal moments that are too large, or that the real one lacks, and can choose the wrong order."], "caution": "Some of these results are doubtful; see the notes after them.", "structure": {"cell": {"a": 6.944, "b": 10.991, "c": 6.699, "beta": 111.17}, "sites": [["Ag", "2a", 0, 0, 0], ["Ag", "2d", 0, 0.5, 0.5], ["Ag", "4g", 0, 0.3266, 0], ["Ag", "4h", 0, 0.1618, 0.5], ["F", "4i", 0.1456, 0, 0.4042], ["F", "8j", 0.0766, 0.322, 0.3353], ["F", "8j", 0.1812, 0.134, 0.939]], "relaxed_in": "r²SCAN", "starting_structure": "a calculated one from the Alexandria database"}, "values": {"plasma_frequency_eV": 0.81, "rms_fermi_velocity_1e5_m_per_s": 1.22, "resistivity_times_mean_free_path_1e-16_ohm_m2": 97.3, "lowest_plasma_frequency_eV": 0.57, "highest_plasma_frequency_eV": 0.94, "resistivity_times_mean_free_path_along_best_axis_1e-16_ohm_m2": 72.8, "resistivity_times_mean_free_path_along_worst_axis_1e-16_ohm_m2": 166, "spin_polarisation_of_current_percent": -100}, "ground_state": {"method": "r²SCAN", "program": "dft", "energy_above_hull_meV_per_atom": 17, "magnetic_order": "ferrimagnetic", "kind_of_order_is_decided_in_this_method": false}, "notes_on_the_results": {"notes": ["The plasma frequency is 0.94 eV at 3° from [10−1], 0.87 along b and 0.57 at 5° from [101], with a root mean square of 0.81.", "The resistivity times λ is 72.8 × 10⁻¹⁶ Ω m² at 5° from [10−1], 90.5 along b and 166 at 7° from [101], with a harmonic mean of 97.3.", "The mean plasma frequency is 0.01 eV for the majority spin and 0.81 eV for the minority spin, which add in squares. In these sums the two spins have 0.00 and 0.25 states per eV and atom. With one relaxation time, the current's spin polarisation is 100%, in favour of the minority spin.", "In this method it has few carriers, whose number rests on a slight overlap of the bands, so these figures are only rough.", "The remaining notes are on the crystal's structure and ground state.", "The magnetic order is undecided, since the lowest states are too close to rank with confidence."]}, "run_times": {"this_property": ["r²SCAN single point with band energies, 6 runs (16 atoms, 448 k-points, spin-polarised): from 43 s (bands at 88 k-points) to 53 s (bands at 316 k-points) on 16 vCPUs (AMD EPYC), summing to 5.0 min.", "BoltzTraP2, band interpolation and Boltzmann transport, 3 runs (16 atoms, 8 bands): from 4 s (88 irreducible k-points) to 7 s (632 irreducible k-points) on 4 vCPUs (AMD EPYC), summing to 16 s.", "Together these used 81 vCPU-minutes."]}}